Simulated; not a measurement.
{"formula": "Sr3Hf2O7", "space_group": "I4/mmm", "property": "band gap", "method": {"name": "HSE06, without phonons or spin–orbit coupling, but for the values that name the coupling", "program": "dft"}, "notes": ["The change that spin–orbit coupling makes to the gap is from HSE06 made self-consistent with it.", "Coordinates of k are in the reciprocal axes of the conventional cell."], "caution": "The crystal's structure or ground state is in some doubt; see the notes after the results.", "values": {"band_gap_eV": 5.27, "gap_type": "indirect", "valence_top_at": "zone-boundary point k = (0.5, 0.5, 0)", "conduction_bottom_at": "Γ", "least_direct_gap_eV": 5.48, "least_direct_gap_at": "Γ", "band_gap_with_spin_orbit_eV": 5.25, "least_direct_gap_with_spin_orbit_eV": 5.4}, "structure": {"cell": {"a": 4.108, "c": 20.902}, "sites": [["Sr", "2a", 0, 0, 0], ["Sr", "4e", 0, 0, 0.1865], ["Hf", "4e", 0, 0, 0.4004], ["O", "2b", 0, 0, 0.5], ["O", "4e", 0, 0, 0.3014], ["O", "8g", 0, 0.5, 0.0979]], "relaxed_in": "r²SCAN", "starting_structure": "a calculated one from the Alexandria database"}, "ground_state": {"method": "r²SCAN", "program": "dft", "energy_above_hull_meV_per_atom": 27, "band_gap_eV": 4.28, "band_gap_with_spin_orbit_eV": 4.26, "magnetic_order": "none"}, "notes_on_the_results": {"notes": ["The remaining notes are on the crystal's structure and ground state.", "Another structure of this formula, one from the Materials Project in space group Ccce, lies 15 meV per atom below the crystal."], "on_the_method": {"known_error": "In our tests on crystals other than halides to which it gave 4 to 6 eV, HSE06 missed 14 measured band gaps by 0.4 eV on average, nearly always too narrow, and 28 edges of absorption by as much, either way."}}, "run_times": {"this_property": ["HSE06 single point with band energies, 2 runs (12 atoms): 7 s (25 k-points, bands at 1 k-point) and 15 s (49 k-points, bands at 4 k-points) on 16 vCPUs (AMD EPYC).", "HSE06+SOC single point with band energies (12 atoms, 25 k-points, bands at 1 k-point): 51 s on 16 vCPUs (AMD EPYC).", "Together these used 19 vCPU-minutes."]}}